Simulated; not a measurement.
{"material": "amorphous BeO on GaN", "family": "amorphous insulators on GaN and silicon carbide", "design": {"channel": "GaN", "host": "Be", "guest": null, "share": 0.4, "nitrogen": 0}, "what": "one cell of amorphous BeO", "formula": "Be76O76", "method": "Quenched from the melt with the learned potential PET-MAD, which also gave the vibrations, and relaxed with its cell in r²SCAN (our DFT code). The gap with vibrations is from one snapshot, so its difference from the gap at rest is noisy. A gap is at Γ. It passes over one filled level for every 20 anions, and up to as many empty ones that are spread over fewer than ten atoms. The optical permittivity is from r²SCAN in VASP.", "check_against_measurements": {"summary": "Barriers for holes were compared with 18 photoemission values from three groups, mostly of simple oxides on GaN. A change of insulator within one group's values was 0.63 eV off, against 1.03 eV for predicting no change, but among the metal oxides alone it was hardly better than predicting no change. Barriers for electrons failed the same check (1.6 eV off, no better than no change), and oxynitrides, the interface's own dipole and the other properties are unchecked.", "properties": {"barrier for holes": {"bar": "missed, with an error in a change of 0.63 eV, where 0.5 was allowed and predicting no change gives 1.03", "least_change_taken_as_resolved": "0.65 eV"}}, "failed": {"barrier for electrons": "an error in a change of 1.63 eV, against a bar of 0.50 and 1.60 for predicting no change"}}, "known_limit": "Against 12 measured cases on GaN and SiC, ten of this method's conduction edges were within about 0.8 eV, as often high as low. MgO's was about 3 eV too low, and that of an oxide of Al and Ti 1.5 eV too high. So a change in the barrier for electrons between insulators was no better than predicting none.", "caveats": ["By our own rule, a cell is partly crystallised if its cations' strongest Bragg peak is over half a perfect crystal's. Glassy ones have 0.15 to 0.4 of it, and some lie between.", "The hybrid's gaps of these glasses can miss those of real films by about 2 eV either way. Silica's is 9.9 eV against a measured 8.9 (Afanas'ev and Stesmans, 2000), and MgO's barriers on GaN are 2.3 eV for holes and 0.1 for electrons, against a measured 1.2 and 2.8 (Supardan and colleagues, 2019)."], "quench_ps": 14.7, "partly_crystallised": false, "density_g_cm3": 2.43, "optical_permittivity_zz": 2.662, "gap_ev": {"r2scan": 5.625, "hse06": 6.792, "dielectric_dependent_pbe0": 8.794, "dielectric_dependent_pbe0_with_vibrations": 8.228}, "cations": {"Be": {"anions_around": 3.697, "median_bond_angstrom": 1.624}}, "largest_force_left_ev_angstrom": 0.023, "structure_from_learned_potential": {"lattice_angstrom": [[10.923, 0.0, 0.0], [0.0, 10.923, 0.0], [0.0, 0.0, 10.923]], "sites_fractional": [["O", 0.0338, 0.7571, 0.8391], ["Be", 0.4074, 0.8613, 0.8877], ["O", 0.3346, 0.2726, 0.7175], ["O", 0.9314, 0.396, 0.8216], ["O", 0.9759, 0.8453, 0.1685], ["Be", 0.7208, 0.5016, 0.5493], ["Be", 0.1691, 0.0524, 0.3042], ["O", 0.7461, 0.8648, 0.503], ["O", 0.1547, 0.9471, 0.7834], ["O", 0.8631, 0.1916, 0.6818], ["Be", 0.2023, 0.7243, 0.4913], ["O", 0.6592, 0.1645, 0.1193], ["O", 0.5507, 0.1654, 0.7754], ["Be", 0.626, 0.0405, 0.7861], ["O", 0.1673, 0.7381, 0.0507], ["Be", 0.2197, 0.242, 0.7904], ["Be", 0.6382, 0.909, 0.1865], ["O", 0.0759, 0.3499, 0.3464], ["Be", 0.5503, 0.0616, 0.1164], ["Be", 0.0155, 0.6756, 0.3647], ["Be", 0.9778, 0.071, 0.9838], ["O", 0.4169, 0.7312, 0.9697], ["Be", 0.3613, 0.6661, 0.8288], ["Be", 0.1281, 0.3291, 0.4804], ["Be", 0.9914, 0.2288, 0.6222], ["Be", 0.3639, 0.0945, 0.9597], ["Be", 0.1117, 0.6818, 0.9297], ["O", 0.6634, 0.4051, 0.1957], ["Be", 0.0454, 0.8759, 0.2997], ["O", 0.7367, 0.9882, 0.6977], ["Be", 0.416, 0.745, 0.3882], ["Be", 0.1281, 0.6821, 0.729], ["Be", 0.1278, 0.5987, 0.1046], ["Be", 0.2591, 0.8861, 0.695], ["O", 0.2426, 0.2309, 0.495], ["O", 0.8617, 0.0612, 0.0966], ["O", 0.2864, 0.4763, 0.2836], ["Be", 0.189, 0.499, 0.9241], ["Be", 0.6125, 0.7881, 0.532], ["O", 0.3048, 0.9975, 0.6115], ["O", 0.1742, 0.7805, 0.6189], ["Be", 0.2004, 0.0935, 0.5707], ["Be", 0.9854, 0.0333, 0.4661], ["Be", 0.9177, 0.4955, 0.9338], ["O", 0.093, 0.7858, 0.4143], ["O", 0.9741, 0.9484, 0.5972], ["O", 0.2656, 0.5275, 0.0556], ["O", 0.443, 0.3362, 0.1722], ["O", 0.051, 0.368, 0.5974], ["Be", 0.5443, 0.2644, 0.0809], ["Be", 0.3216, 0.318, 0.5856], ["O", 0.4771, 0.5729, 0.8216], ["Be", 0.8174, 0.8519, 0.3766], ["O", 0.579, 0.5166, 0.5749], ["Be", 0.8844, 0.9571, 0.2033], ["Be", 0.4869, 0.421, 0.5234], ["O", 0.1734, 0.9215, 0.232], ["Be", 0.7144, 0.7426, 0.7621], ["Be", 0.8053, 0.4713, 0.7633], ["Be", 0.0527, 0.4347, 0.736], ["O", 0.6678, 0.7452, 0.9034], ["O", 0.4529, 0.0934, 0.4449], ["O", 0.221, 0.6215, 0.8356], ["O", 0.3339, 0.9611, 0.9493], ["Be", 0.5612, 0.1698, 0.5007], ["Be", 0.5877, 0.5773, 0.4301], ["O", 0.1084, 0.1518, 0.6781], ["O", 0.7284, 0.1162, 0.8875], ["Be", 0.1625, 0.2238, 0.0125], ["O", 0.8895, 0.4868, 0.2573], ["O", 0.4427, 0.1462, 0.0629], ["Be", 0.3525, 0.5012, 0.406], ["Be", 0.8279, 0.0845, 0.7744], ["O", 0.6227, 0.5532, 0.0003], ["Be", 0.9665, 0.5084, 0.5775], ["Be", 0.7489, 0.6418, 0.9712], ["Be", 0.354, 0.2143, 0.1672], ["Be", 0.8475, 0.5793, 0.3688], ["Be", 0.2874, 0.8459, 0.2671], ["O", 0.1482, 0.3693, 0.8432], ["O", 0.8334, 0.4831, 0.6226], ["O", 0.0979, 0.6026, 0.2502], ["O", 0.5343, 0.9137, 0.5788], ["Be", 0.5377, 0.6517, 0.9369], ["O", 0.8412, 0.5949, 0.8601], ["Be", 0.6872, 0.4316, 0.0531], ["Be", 0.5791, 0.4645, 0.8877], ["O", 0.369, 0.8859, 0.3812], ["O", 0.8777, 0.7172, 0.3347], ["O", 0.9417, 0.1739, 0.4779], ["O", 0.6887, 0.1178, 0.5059], ["Be", 0.0162, 0.3107, 0.8895], ["Be", 0.8579, 0.5376, 0.1299], ["O", 0.604, 0.7241, 0.6751], ["Be", 0.4121, 0.9697, 0.5245], ["Be", 0.856, 0.7597, 0.1928], ["O", 0.0869, 0.9661, 0.9965], ["O", 0.5056, 0.282, 0.5636], ["Be", 0.5357, 0.4125, 0.2526], ["Be", 0.9255, 0.679, 0.7756], ["O", 0.1339, 0.0173, 0.4571], ["O", 0.3412, 0.4432, 0.5346], ["O", 0.5469, 0.7151, 0.4255], ["O", 0.6637, 0.4618, 0.7773], ["Be", 0.3358, 0.1672, 0.4097], ["Be", 0.8134, 0.1665, 0.5526], ["O", 0.2427, 0.1577, 0.9137], ["O", 0.987, 0.5567, 0.4439], ["Be", 0.8381, 0.8835, 0.6296], ["O", 0.5295, 0.9819, 0.2313], ["O", 0.3137, 0.1188, 0.2788], ["O", 0.4991, 0.4721, 0.3744], ["Be", 0.4671, 0.239, 0.6964], ["Be", 0.1049, 0.8669, 0.1016], ["O", 0.3022, 0.6533, 0.4258], ["O", 0.76, 0.8745, 0.2371], ["O", 0.819, 0.6659, 0.0963], ["Be", 0.2486, 0.6142, 0.2851], ["Be", 0.7908, 0.3808, 0.2531], ["O", 0.0531, 0.549, 0.9849], ["Be", 0.133, 0.2678, 0.2408], ["Be", 0.3077, 0.4248, 0.1546], ["Be", 0.9661, 0.2192, 0.3389], ["O", 0.9296, 0.9571, 0.3529], ["Be", 0.0894, 0.88, 0.5328], ["O", 0.8442, 0.2518, 0.2689], ["Be", 0.0441, 0.0274, 0.7211], ["Be", 0.0386, 0.9, 0.8654], ["O", 0.0698, 0.1467, 0.2623], ["Be", 0.6358, 0.2274, 0.8695], ["Be", 0.5094, 0.8384, 0.7065], ["Be", 0.4306, 0.0093, 0.3235], ["O", 0.2232, 0.286, 0.1288], ["O", 0.6393, 0.9515, 0.0455], ["O", 0.9455, 0.0189, 0.8364], ["O", 0.8392, 0.7668, 0.7072], ["O", 0.5961, 0.3313, 0.9617], ["Be", 0.5746, 0.5658, 0.709], ["Be", 0.0254, 0.4841, 0.3191], ["O", 0.0255, 0.2105, 0.9833], ["O", 0.7258, 0.5391, 0.4161], ["Be", 0.7938, 0.1718, 0.1704], ["O", 0.3292, 0.7214, 0.2141], ["Be", 0.203, 0.0015, 0.9092], ["Be", 0.7321, 0.0667, 0.0216], ["O", 0.544, 0.9234, 0.8293], ["O", 0.3714, 0.8011, 0.7547], ["Be", 0.6226, 0.8719, 0.9328], ["Be", 0.6726, 0.9826, 0.5627], ["O", 0.8319, 0.437, 0.0361], ["O", 0.0333, 0.5782, 0.6938], ["Be", 0.3126, 0.6933, 0.0707]]}, "structure_after_r2scan": {"lattice_angstrom": [[10.853, 0.083, 0.2], [0.083, 10.897, -0.096], [0.2, -0.096, 10.989]], "sites_fractional": [["O", 0.0325, 0.7595, 0.8406], ["Be", 0.4063, 0.8634, 0.8859], ["O", 0.3397, 0.2784, 0.7143], ["O", 0.9349, 0.3956, 0.8181], ["O", 0.9765, 0.8459, 0.1689], ["Be", 0.7244, 0.4855, 0.5461], ["Be", 0.1675, 0.052, 0.3066], ["O", 0.7484, 0.8597, 0.5065], ["O", 0.1528, 0.9494, 0.7836], ["O", 0.8537, 0.194, 0.6843], ["Be", 0.2027, 0.7224, 0.4892], ["O", 0.6545, 0.1678, 0.1232], ["O", 0.551, 0.1681, 0.7721], ["Be", 0.6231, 0.0412, 0.7868], ["O", 0.1689, 0.7406, 0.0467], ["Be", 0.2393, 0.2591, 0.8079], ["Be", 0.6417, 0.909, 0.184], ["O", 0.0777, 0.3497, 0.3468], ["Be", 0.5495, 0.0603, 0.1165], ["Be", 0.0174, 0.6755, 0.3621], ["Be", 0.9744, 0.0763, 0.9873], ["O", 0.4168, 0.7369, 0.9674], ["Be", 0.3611, 0.6667, 0.8265], ["Be", 0.1239, 0.3247, 0.4774], ["Be", 0.9852, 0.2282, 0.6241], ["Be", 0.3643, 0.0928, 0.96], ["Be", 0.11, 0.6841, 0.9289], ["O", 0.6627, 0.4131, 0.1958], ["Be", 0.0451, 0.876, 0.2986], ["O", 0.7361, 0.9876, 0.699], ["Be", 0.4242, 0.7441, 0.3972], ["Be", 0.1314, 0.6824, 0.7275], ["Be", 0.1312, 0.5961, 0.1016], ["Be", 0.2587, 0.8871, 0.6936], ["O", 0.2416, 0.2319, 0.4969], ["O", 0.8599, 0.0672, 0.1013], ["O", 0.2903, 0.4768, 0.2821], ["Be", 0.1884, 0.499, 0.9233], ["Be", 0.6183, 0.7836, 0.5341], ["O", 0.3025, 0.999, 0.6115], ["O", 0.1759, 0.7806, 0.617], ["Be", 0.1959, 0.0933, 0.571], ["Be", 0.9845, 0.0336, 0.4678], ["Be", 0.9177, 0.4985, 0.9302], ["O", 0.0941, 0.7847, 0.4131], ["O", 0.9723, 0.9469, 0.5972], ["O", 0.2582, 0.5135, 0.0522], ["O", 0.443, 0.3317, 0.1732], ["O", 0.0514, 0.368, 0.5965], ["Be", 0.5417, 0.2624, 0.0784], ["Be", 0.3097, 0.3237, 0.5882], ["O", 0.4773, 0.5729, 0.8213], ["Be", 0.8176, 0.8523, 0.3781], ["O", 0.583, 0.5126, 0.573], ["Be", 0.8832, 0.9599, 0.2052], ["Be", 0.4867, 0.4188, 0.5209], ["O", 0.1749, 0.921, 0.2319], ["Be", 0.716, 0.7383, 0.7616], ["Be", 0.807, 0.4712, 0.7612], ["Be", 0.0545, 0.4352, 0.7326], ["O", 0.6662, 0.7449, 0.9027], ["O", 0.4546, 0.0911, 0.4441], ["O", 0.222, 0.6221, 0.8333], ["O", 0.3278, 0.9613, 0.9501], ["Be", 0.5656, 0.1664, 0.4935], ["Be", 0.5927, 0.5676, 0.4298], ["O", 0.0966, 0.1471, 0.6707], ["O", 0.7234, 0.1178, 0.8905], ["Be", 0.1609, 0.2226, 0.0177], ["O", 0.8967, 0.4873, 0.2508], ["O", 0.443, 0.1416, 0.0608], ["Be", 0.3519, 0.5017, 0.4053], ["Be", 0.8242, 0.0858, 0.7765], ["O", 0.6205, 0.5545, 0.9994], ["Be", 0.9703, 0.5101, 0.5755], ["Be", 0.7474, 0.6428, 0.9724], ["Be", 0.3534, 0.21, 0.1696], ["Be", 0.8526, 0.5757, 0.3671], ["Be", 0.2877, 0.8435, 0.2708], ["O", 0.1514, 0.3734, 0.8435], ["O", 0.8351, 0.4862, 0.6206], ["O", 0.1024, 0.6036, 0.2475], ["O", 0.5344, 0.9122, 0.5814], ["Be", 0.5378, 0.6534, 0.9347], ["O", 0.8407, 0.5956, 0.8574], ["Be", 0.6881, 0.4348, 0.0555], ["Be", 0.5809, 0.4629, 0.8896], ["O", 0.3716, 0.8813, 0.3815], ["O", 0.8761, 0.7152, 0.3343], ["O", 0.9376, 0.1746, 0.4796], ["O", 0.691, 0.1097, 0.5056], ["Be", 0.0179, 0.3123, 0.8894], ["Be", 0.8598, 0.5357, 0.1271], ["O", 0.6073, 0.7222, 0.6756], ["Be", 0.4153, 0.9726, 0.5286], ["Be", 0.8558, 0.7591, 0.1927], ["O", 0.0838, 0.9703, 0.9974], ["O", 0.5158, 0.2822, 0.5575], ["Be", 0.5321, 0.4116, 0.2505], ["Be", 0.9277, 0.6801, 0.7754], ["O", 0.1342, 0.0169, 0.4558], ["O", 0.3396, 0.4445, 0.5347], ["O", 0.5563, 0.7086, 0.428], ["O", 0.6649, 0.4573, 0.7756], ["Be", 0.3378, 0.1676, 0.4111], ["Be", 0.8089, 0.1655, 0.5563], ["O", 0.2479, 0.1637, 0.9148], ["O", 0.9879, 0.5572, 0.4413], ["Be", 0.8394, 0.8815, 0.631], ["O", 0.5272, 0.9788, 0.2279], ["O", 0.3135, 0.1178, 0.2824], ["O", 0.4996, 0.4701, 0.3755], ["Be", 0.4743, 0.2432, 0.6893], ["Be", 0.1054, 0.8697, 0.0999], ["O", 0.3079, 0.6536, 0.4224], ["O", 0.7602, 0.8772, 0.2404], ["O", 0.8162, 0.666, 0.0968], ["Be", 0.2531, 0.6145, 0.2793], ["Be", 0.7786, 0.3976, 0.2785], ["O", 0.0497, 0.5547, 0.9833], ["Be", 0.1287, 0.2625, 0.2426], ["Be", 0.3038, 0.4206, 0.153], ["Be", 0.9544, 0.2159, 0.3408], ["O", 0.9288, 0.9574, 0.3556], ["Be", 0.0898, 0.8805, 0.5312], ["O", 0.832, 0.259, 0.2807], ["Be", 0.0402, 0.0272, 0.7214], ["Be", 0.0359, 0.9026, 0.867], ["O", 0.064, 0.1435, 0.2636], ["Be", 0.634, 0.2295, 0.8668], ["Be", 0.5106, 0.8376, 0.7072], ["Be", 0.43, 0.0053, 0.3247], ["O", 0.2223, 0.279, 0.1328], ["O", 0.6456, 0.9517, 0.0448], ["O", 0.941, 0.021, 0.8395], ["O", 0.8419, 0.7654, 0.7069], ["O", 0.593, 0.3319, 0.9621], ["Be", 0.577, 0.5608, 0.7088], ["Be", 0.03, 0.483, 0.3145], ["O", 0.0252, 0.2148, 0.9847], ["O", 0.7337, 0.5078, 0.4071], ["Be", 0.7865, 0.1818, 0.1771], ["O", 0.3281, 0.7215, 0.208], ["Be", 0.2002, 0.0033, 0.9071], ["Be", 0.7326, 0.0713, 0.0241], ["O", 0.5425, 0.9247, 0.8321], ["O", 0.3713, 0.8025, 0.7541], ["Be", 0.6229, 0.874, 0.9322], ["Be", 0.6739, 0.9793, 0.5662], ["O", 0.832, 0.4387, 0.0306], ["O", 0.037, 0.5791, 0.6918], ["Be", 0.3128, 0.7135, 0.0682]]}, "run_times": ["r²SCAN and HSE06 on the channel's crystal in our DFT code (4 atoms): 11 s on 16 vCPUs (Intel Xeon).", "melt, quench and vibrations of the glass with PET-MAD, 6 runs (152 atoms): 3,662 to 5,825 s each on 4 vCPUs (AMD EPYC).", "r²SCAN relaxation of the glass in our DFT code, 6 runs (152 atoms): 61 to 230 s each on 16 vCPUs (AMD EPYC, Intel Xeon).", "levels of the glass in our DFT code, once with HSE06 and twice with dielectric-dependent PBE0, 6 runs (152 atoms): 126 to 235 s each on 16 vCPUs (AMD EPYC, Intel Xeon).", "melt and quench of the insulator on the channel with PET-MAD, 10 runs (337 atoms): 764 to 3,295 s each on 16 vCPUs (AMD EPYC, Intel Xeon).", "r²SCAN relaxation of the stack in our DFT code, 10 runs (427 atoms): 246 to 513 s each on 16 vCPUs (AMD EPYC, Intel Xeon)."]}